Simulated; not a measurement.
{"material": "amorphous Ge₂₈Si₁₀Se₆₂", "family": "selector and phase-change alloys", "design": {"base": "Se", "second": "Ge", "second_percent": 28, "third": "Si", "third_percent": 10, "fourth": null, "fourth_percent": 0}, "nominal_atomic_percent": {"Ge": 28.0, "Se": 62.0, "Si": 10.0}, "method": "One cell of this glass, which learned potentials quenched from the melt and DFT then relaxed. One cell's values scatter about the glass's. The melts were cooled under a load, which was chosen to bring six trial glasses near their measured densities. So fast a quench leaves more disorder than a real glass has, and the composition may really crystallise or unmix. VASP then calculated the cells in r²SCAN+rVV10 at one k-point, without spin. A cell counts as relaxed if no force is over 0.15 eV/Å. A learned potential proposes how the ions follow a strain or a field, and directions in which it slides are pinned. That can leave one cell's modulus a fifth too high. The moduli are Voigt's averages, an upper bound. Neighbours are counted within 0.4 Å of the sum of their covalent radii but not across four-membered rings, and their means are over the atoms. The mean bond length averages each kind of bond's median. The formation energy is from the elements' crystals and molecules, whose runs had their own cutoff and k-meshes, with no correction. The electrons' responses are plain r²SCAN's. The spectrum is of independent electrons on a finer mesh, with the empty bands raised by HSE06's shift. Tauc's line is fitted where α is 100,000 to 400,000 per cm. The index is at 1550 nm, from that spectrum alone. The index leaves out the defects' absorption, below the Tauc gap or under 0.25 eV in r²SCAN. A nearly gapless cell's index can be a fifth from the others'.", "check_against_measurements": {"summary": "Against measurements on chalcogenide films and glasses, this method's mean error, and its root-mean-square error in a change, were: density 3% low and 4% (32 cases, and 1 with no value); Young's modulus 14% low and 20% (32 cases); index 7% high and 11% (18 cases); dielectric constant κ 4% high and 24% (8 cases, and 2 with no value); Tauc gap 22% low and 29% (27 cases). Over amorphous materials of all sorts, they were 1% high and 2% for 50 bond lengths, and 1% high and 13% for 53 coordination numbers. Between like materials the Tauc gap did no better than predicting no change. There were too few cases to judge dielectric constant κ. No formation energy or thermal conductivity was compared.", "properties": {"density": {"bar": "met", "least_change_taken_as_resolved": "10%"}, "Young's modulus": {"bar": "missed, with an error in a change of 20%, against a bar of 13% and 44% for predicting no change", "least_change_taken_as_resolved": "22%"}, "refractive index": {"bar": "missed, with an error in a change of 11%, against a bar of 3.5% and 22% for predicting no change", "least_change_taken_as_resolved": "13%"}, "mean bond length": {"bar": "missed, with an error in a change of 2.7% among films, against a bar of 2% and 22% for predicting no change", "least_change_taken_as_resolved": "4%"}, "mean coordination number": {"bar": "missed, with an error in a change of 13% (15% among films), against a bar of 10% and 69% for predicting no change", "least_change_taken_as_resolved": "17%"}}, "failed": {"Tauc gap, between like materials": "an error in a change of 29%, against a bar of 9% and 24% for predicting no change"}}, "atoms_in_the_cell": {"Ge": 28, "Se": 62, "Si": 10}, "density_g_per_cm3": 4.075, "youngs_modulus_gpa": 15.057, "mean_coordination": 2.7, "mean_bond_length_angstrom": 2.374, "formation_energy_ev_per_atom": -0.248, "static_dielectric_constant": 9.913, "refractive_index": 2.507, "tauc_gap_ev": 1.715, "bulk_modulus_gpa": 11.906, "shear_modulus_gpa": 5.84, "electronic_dielectric_constant": 6.159, "hse06_gap_between_levels_at_gamma_ev": 1.509, "failures": [], "structure_from_the_learned_potential": {"cubic_cell_side_angstrom": 14.137, "positions_angstrom": {"Ge": [[12.156, 9.727, 3.909], [0.315, 2.962, 4.255], [14.057, 5.398, 11.548], [4.204, 9.578, 14.045], [7.54, 0.858, 5.966], [6.26, 3.334, 3.695], [0.752, 0.123, 2.329], [7.15, 5.396, 10.138], [13.657, 9.963, 6.458], [9.646, 6.997, 2.802], [4.332, 2.027, 1.294], [4.46, 13.409, 7.446], [11.491, 4.754, 4.003], [5.888, 12.653, 13.298], [7.941, 11.939, 4.446], [7.247, 9.214, 7.146], [6.964, 3.763, 12.779], [7.769, 12.45, 8.565], [12.244, 1.756, 7.362], [9.823, 8.035, 9.013], [10.258, 5.608, 11.477], [1.328, 9.621, 10.645], [0.372, 6.435, 2.305], [3.818, 4.417, 10.619], [3.053, 12.52, 1.515], [2.467, 2.298, 6.808], [0.106, 1.635, 12.924], [9.064, 3.929, 1.617]], "Se": [[13.258, 13.726, 12.327], [8.749, 11.096, 6.773], [10.546, 10.87, 13.703], [9.265, 5.529, 9.026], [10.562, 11.438, 3.303], [7.414, 12.495, 0.997], [8.58, 2.501, 13.913], [12.852, 3.803, 5.969], [8.149, 8.826, 1.753], [6.518, 1.416, 2.431], [4.425, 10.688, 2.024], [0.549, 0.966, 7.893], [0.216, 10.469, 4.228], [5.502, 11.893, 8.958], [13.13, 10.287, 11.052], [7.218, 5.178, 2.48], [0.736, 12.17, 1.152], [3.88, 3.59, 3.66], [7.472, 8.78, 9.401], [12.477, 3.074, 9.535], [1.907, 4.232, 8.422], [9.024, 11.658, 10.412], [5.414, 10.587, 12.28], [2.543, 12.475, 6.403], [5.067, 9.572, 6.354], [2.949, 14.053, 3.307], [7.84, 6.016, 12.394], [2.296, 6.421, 11.321], [13.261, 7.125, 13.172], [11.823, 8.46, 1.93], [1.368, 6.152, 4.628], [1.36, 1.844, 0.778], [4.927, 7.346, 13.916], [7.08, 3.165, 5.929], [10.634, 0.225, 0.771], [10.157, 2.798, 3.342], [4.505, 5.801, 6.436], [13.302, 4.226, 2.373], [11.774, 8.599, 5.955], [4.816, 3.922, 13.623], [10.325, 5.717, 0.781], [10.078, 1.065, 11.089], [5.126, 6.373, 9.667], [4.167, 1.355, 8.416], [10.192, 8.165, 11.518], [1.864, 9.134, 13.744], [5.731, 13.555, 5.394], [1.359, 9.237, 7.791], [6.627, 0.094, 11.718], [7.845, 7.431, 5.704], [13.259, 11.966, 7.622], [12.315, 2.975, 13.218], [8.23, 0.597, 8.234], [1.737, 2.188, 11.318], [13.028, 6.726, 9.635], [6.851, 3.071, 10.496], [4.772, 7.348, 3.295], [13.237, 0.725, 3.802], [3.877, 13.804, 13.79], [1.952, 5.319, 0.708], [9.192, 14.047, 4.609], [2.04, 12.04, 10.178]], "Si": [[5.557, 7.54, 5.42], [2.7, 6.974, 13.526], [12.522, 8.145, 11.302], [1.338, 11.569, 8.133], [3.527, 5.756, 4.378], [8.777, 13.482, 11.741], [9.325, 12.788, 13.921], [11.476, 0.896, 12.876], [0.533, 2.675, 9.413], [10.043, 9.949, 1.58]]}}, "structure_relaxed_by_dft": {"cubic_cell_side_angstrom": 14.323, "positions_angstrom": {"Ge": [[12.206, 9.969, 3.969], [0.412, 2.93, 4.076], [14.225, 5.513, 11.827], [4.228, 9.703, 14.187], [7.602, 0.87, 6.06], [6.352, 3.379, 3.745], [0.733, 0.069, 2.27], [7.254, 5.418, 10.33], [13.756, 10.256, 6.561], [9.737, 7.092, 2.887], [4.451, 2.095, 1.311], [4.551, 13.583, 7.619], [11.734, 4.836, 4.006], [5.951, 12.803, 13.488], [7.896, 12.146, 4.584], [7.329, 9.344, 7.299], [7.118, 3.841, 13.063], [7.846, 12.617, 8.685], [12.616, 1.849, 7.356], [9.927, 8.101, 9.165], [10.341, 5.677, 11.743], [1.2, 9.69, 10.683], [0.371, 6.519, 2.274], [3.841, 4.493, 10.714], [3.078, 12.662, 1.523], [2.728, 2.378, 7.017], [0.102, 1.621, 13.089], [9.237, 3.996, 1.704]], "Se": [[13.452, 13.882, 12.491], [8.806, 11.26, 6.888], [10.622, 10.952, 13.891], [9.37, 5.585, 9.229], [10.561, 11.597, 3.288], [7.502, 12.629, 0.981], [8.782, 2.597, 14.148], [13.236, 3.842, 5.897], [8.228, 8.908, 1.777], [6.606, 1.445, 2.479], [4.444, 10.806, 1.997], [0.713, 1.038, 7.979], [0.078, 10.736, 4.304], [5.585, 12.031, 9.092], [13.187, 10.401, 11.059], [7.349, 5.218, 2.542], [0.761, 12.285, 1.124], [3.966, 3.675, 3.65], [7.579, 8.877, 9.554], [12.749, 3.155, 9.565], [2.042, 4.304, 8.621], [9.075, 11.792, 10.544], [5.517, 10.718, 12.47], [2.624, 12.676, 6.569], [5.137, 9.661, 6.509], [2.899, 14.16, 3.337], [7.896, 6.133, 12.583], [2.336, 6.492, 11.44], [13.435, 7.343, 13.364], [11.922, 8.6, 2.039], [1.457, 6.234, 4.58], [1.436, 1.773, 0.715], [4.948, 7.459, 14.116], [7.128, 3.18, 6.015], [10.745, 0.142, 0.727], [10.363, 2.831, 3.384], [4.576, 5.864, 6.449], [13.508, 4.288, 2.306], [11.813, 8.951, 6.086], [4.952, 3.931, 13.893], [10.477, 5.812, 0.863], [10.226, 0.979, 11.251], [5.253, 6.345, 9.675], [4.294, 1.308, 8.686], [10.302, 8.236, 11.689], [1.896, 9.235, 13.795], [5.751, 13.778, 5.513], [1.287, 9.429, 7.821], [6.726, 0.068, 11.92], [7.933, 7.59, 5.815], [13.495, 12.27, 7.756], [12.454, 2.913, 13.392], [8.281, 0.588, 8.337], [1.73, 2.266, 11.502], [13.172, 6.772, 9.857], [7.039, 3.1, 10.781], [4.904, 7.484, 3.369], [13.367, 0.75, 3.668], [3.944, 13.959, 13.993], [1.907, 5.418, 0.618], [9.212, 14.231, 4.664], [2.081, 12.08, 10.334]], "Si": [[5.642, 7.648, 5.513], [2.731, 7.06, 13.647], [12.635, 8.259, 11.459], [1.374, 11.755, 8.261], [3.623, 5.849, 4.37], [8.869, 13.615, 11.898], [9.417, 12.892, 14.08], [11.634, 0.827, 13.042], [0.605, 2.717, 9.537], [10.11, 10.047, 1.595]]}}, "run_times": ["melt and quench on a learned NEP in LAMMPS, and an anneal on PET-MAD-S 1.6, 6 runs (100 atoms): 1,130 to 1,164 s each on 4 vCPUs (AMD EPYC).", "r²SCAN+rVV10 relaxation in VASP, 6 runs (100 atoms): 545 to 2,045 s each on 16 vCPUs (AMD EPYC, Intel Xeon).", "r²SCAN response to a field in VASP, 4 runs (100 atoms): 1,710 to 2,395 s each on 16 vCPUs (AMD EPYC).", "r²SCAN+rVV10 force constants in VASP, 4 runs (100 atoms): 532 to 574 s each on 16 vCPUs (AMD EPYC, Intel Xeon).", "r²SCAN+rVV10 elastic constants in VASP, 6 runs (100 atoms): 756 to 1,268 s each on 16 vCPUs (AMD EPYC, Intel Xeon).", "HSE06 levels in VASP, 4 runs (100 atoms): 161 to 268 s each on 16 vCPUs (AMD EPYC, Intel Xeon).", "r²SCAN optical spectrum in VASP, 4 runs (100 atoms): 432 to 585 s each on 16 vCPUs (AMD EPYC, Intel Xeon)."]}